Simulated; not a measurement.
{"film": "amorphous In–Ga–Zn oxide (In:Ga:Zn = 4:2:3)", "defect": "one added H", "method": "Plane-wave PAW DFT in VASP 6.6.1, with the potentials In_d, Ga_d_GW, Zn, O and H, at 450 eV, in a periodic amorphous cell of about 72 metal atoms, made self-consistent at the one k-point (¼, ¼, ¼). Each run begins with a rough one in PBEsol, which in a charged cell gives a BRMIX warning, as it starts from neutral atoms. Every run is a single point at a structure that r²SCAN relaxed in our DFT code, in a cell that a learned potential had quenched. A defect's structure is a minimum from a search about one site. It needn't be the lowest there, nor its charge the stable one. The cell has one defect for about 100 O, and a uniform background cancels any charge. Its O are matched to the perfect film's by the least movement, which also names any vacant site, and a distance from the defect is from the nearest of that site and its H. r²SCAN and LAK are meta-GGAs, and HSE06 is a screened hybrid. A quadrupole coupling, as NMR sees it, is C_Q = eQV_zz/h, where V_zz is the largest principal value in size of the electric field gradient at the nucleus, with the atoms at rest and no spin. η is that tensor's asymmetry, from 0 to 1, and near 1 the sign of C_Q means little. Q is 2.85783 for ²H, −25.58 for ¹⁷O, 772 for ¹¹⁵In, 107 for ⁷¹Ga and 122 for ⁶⁷Zn, in mb (Pyykkö, Mol. Phys. 116, 1328, 2018), the last good to 8%. The cores are frozen, so their polarisation is left out. The atoms described are any H, any hydroxyl's O, the nearest metal to any H on metal and, where electrons are trapped, the nearby metal or pair of metals whose spheres gain most s electrons in r²SCAN. Beside an H, those must also match the metals that hold the electrons in our DFT code. If that leaves no O or no metal, the most changed one is added, which is that within 4 Å whose 1s level the defect moves most, up or down. In, Ga and Zn count as bonded to O within 2.65, 2.35 and 2.5 Å, and to H within 2.45, 2.2 and 2.25, and H to O within 1.3.", "film's_making": "The film is modelled by 6 cubic, periodic and stoichiometric cells of 168 atoms, with no surface and no hydrogen of their own. A learned potential cooled each from a melt, at 10 K/ps from 1,900 to 700 K, at no pressure. 2 more of this film's cells were dropped for beginning to crystallise. r²SCAN relaxed the cells to zero pressure, though a cube keeps a shear stress of about 1 GPa, and aged them: it put a vacancy (neutral, and +2) or a proton at each O, or a hydride beside each metal atom, relaxed, undid that and relaxed again, and kept any form that was over 0.04 eV lower with no O–O or metal–metal bond. A wider search can still find lower ones. A sputtered or ALD film isn't made so, and its structure may differ.", "known_errors": "Against PySCF's r²SCAN with all electrons in 11 small molecules, the gradients at In, Ga and Zn were on average 10 to 12% too small with the usual potentials, and 2 to 4% with semicore ones, which free the next s and p shells. With either they were about 4% too small at O, and 3% too large at H. In four cells of amorphous InGaZnO₄, semicore potentials raised In's by 10%, Ga's by 9% and Zn's by 4%. No value here is corrected for that. In five defects' cells with the usual potentials, a cutoff of 600 eV or four k-points moved an element's in r²SCAN by under 1% on average. No larger cell was tried, and no second code has repeated a film.", "lab_check": "Against seven measured couplings of Zn, Ga and O in crystalline oxides and hydroxides, r²SCAN's median miss was 20%, which misses our bar of 15%, LAK's 20% and HSE06's 18%. r²SCAN's were 20 to 26% too small at three Ga, 43% at the one Zn, and up to 17% too large at three O. With semicore potentials, which we tried afterwards, its median miss was 18%. We found none at In or H, or in a film.", "series": "Quadrupole couplings: added H atoms in amorphous In–Ga–Zn oxide (In:Ga:Zn = 4:2:3)", "cell": {"name": "cell 5, site 96", "atoms_with_no_defect": "In32 Ga16 Zn24 O96", "side_Å": 12.91, "film's_density_g/cm³": 6.04}, "charge": "−1", "hydrogen_is": "H on metal", "atoms_within_4_Å_of_the_defect_or_described_below,_by_their_numbers_in_this_cell,_xyz_in_Å": "H 168: 0.00 0.00 0.00; Ga 45: 1.32 0.07 -0.90; Zn 68: -1.39 1.07 -0.87; O 164: -0.87 -0.32 -2.15; O 107: 2.31 -0.68 0.53; O 114: -0.62 2.56 0.35; O 98: -0.90 0.18 2.51; In 16: 1.19 -0.16 2.42; O 122: 1.65 1.81 -1.43; Zn 59: -0.55 -2.18 -1.96; O 78: -2.90 0.81 0.39; O 80: 1.00 -2.19 2.18; O 133: 2.20 -0.74 -2.31; Zn 63: 1.89 -2.69 0.54; O 96: 1.82 1.87 2.10; In 6: -1.88 1.99 1.97; O 92: 0.38 -3.35 -0.66; Zn 56: 0.44 2.57 -2.68; O 106: -2.92 -2.32 0.65; Ga 34: -3.61 -0.71 1.16", "about_this_form": ["This form came from a search for H on metal, which usually isn't the lowest at this charge: in r²SCAN a hydroxyl beside a metal–metal bond is often lower."], "nuclei": [{"nucleus": "²H of atom 168", "is": "an H on metal", "neighbours_(and_how_many_O_each_metal_has)": "Ga at 1.60 Å (3 O), Zn at 1.96 Å (4 O); nearest O at 2.34 and 2.46 Å", "C_Q_MHz": {"r²SCAN": 0.059, "LAK": 0.061, "HSE06": 0.06}, "η": {"r²SCAN": 0.43, "LAK": 0.43, "HSE06": 0.43}}, {"nucleus": "¹⁷O of atom 164", "is": "the most changed O within 4 Å", "neighbours_(and_how_many_O_each_metal_has)": "Zn at 1.88 Å (4 O), Zn at 1.90 Å (4 O), Zn at 1.95 Å (4 O)", "from_the_defect_Å": 2.34, "in_the_perfect_film": "Ga at 1.97 Å (4 O), Zn at 1.99 Å (4 O), Zn at 1.99 Å (4 O), Zn at 2.11 Å (4 O)", "moved_from_there_Å": 0.54, "in_the_perfect_film_in_r²SCAN": {"C_Q_MHz": 4.35, "η": 0.21}, "C_Q_MHz": {"r²SCAN": -3.93, "LAK": -3.72, "HSE06": -4.02}, "η": {"r²SCAN": 0.76, "LAK": 0.7, "HSE06": 0.81}}, {"nucleus": "⁷¹Ga of atom 45", "is": "the nearest metal to an H on metal", "neighbours": "O at 1.85, 1.85 and 1.89 Å; H at 1.60 Å; nearest metal Zn at 2.89 Å", "from_the_defect_Å": 1.6, "in_the_perfect_film": "O at 1.81, 1.82, 1.84 and 1.97 Å; nearest metal Zn at 3.07 Å", "moved_from_there_Å": 0.3, "in_the_perfect_film_in_r²SCAN": {"C_Q_MHz": 17.3, "η": 0.3}, "C_Q_MHz": {"r²SCAN": 26.4, "LAK": 26.6, "HSE06": 27.1}, "η": {"r²SCAN": 0.92, "LAK": 0.92, "HSE06": 0.92}}], "other_atoms_within_4_Å": {"columns": "the atom (and its neighbours), its distance from the defect in Å, C_Q in MHz in the perfect film in r²SCAN, the same here in r²SCAN, LAK and HSE06, and η here in r²SCAN", "rows": ["Zn 68 (4 O and 1 H, was 4 O) 1.96 -10.1 -20.4 -20.7 -21.2 0.41", "O 107 (InGaZn2) 2.46 -4.53 -2.52 -2.45 -2.56 0.82", "O 114 (In3Zn) 2.65 -2.40 2.43 2.30 2.48 0.79", "O 98 (In2Ga) 2.67 4.91 5.22 4.87 5.48 0.27", "In 16 (6 O) 2.70 -189 227 226 239 0.78", "O 122 (InGaZn) 2.84 6.12 6.49 6.10 6.67 0.30", "Zn 59 (4 O) 2.99 -11.4 -22.3 -22.7 -23.7 0.41", "O 78 (InGaZn2) 3.03 -2.40 -2.18 -2.00 -2.30 0.59", "O 80 (In2Zn) 3.25 -5.43 -5.62 -5.24 -5.95 0.89", "O 133 (In2Ga) 3.27 4.70 5.31 4.96 5.57 0.26", "Zn 63 (5 O) 3.33 -21.2 -22.5 -22.8 -23.1 0.45", "O 96 (In2Ga) 3.35 4.85 4.79 4.51 4.99 0.23", "In 6 (6 O) 3.37 -145 -142 -142 -150 0.59", "O 92 (In2Zn2) 3.44 2.15 -2.14 -2.03 -2.24 0.98", "Zn 56 (4 O) 3.75 23.0 22.3 22.7 22.6 0.53", "O 106 (GaZn2) 3.78 4.23 4.38 4.08 4.50 0.21", "Ga 34 (4 O) 3.86 10.0 9.9 9.9 10.3 0.41"]}, "run_times": ["r²SCAN ground state, with core levels and field gradients, in VASP, 2 runs (168 to 169 atoms): 657 to 836 s each on 16 vCPUs (AMD EPYC).", "LAK ground state, with core levels and field gradients, in VASP (169 atoms): 1,133 s on 16 vCPUs (AMD EPYC).", "HSE06 ground state, with core levels and field gradients, in VASP (169 atoms): 4,082 s on 16 vCPUs (AMD EPYC)."]}